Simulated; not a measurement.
{"formula": "Rb3Pm2AcSe6", "space_group": "C2/m", "property": "effective masses", "method": {"name": "r²SCAN+rVV10 without spin–orbit coupling or phonons, as the bare bands' conductivity masses, averaged over each edge's carriers at 300 K", "program": "Our DFT code and BoltzTraP2 26.3.1", "known_error": "We have no test with 4f electrons in the core, and in our tests against HSE06 with spin–orbit coupling, r²SCAN's mean masses were 8% off for the electrons of 12 semiconductors and 13% off for the holes of nine, which were mostly too light."}, "notes": ["A carrier's mass is the harmonic mean over directions.", "The distance to the next band is the least at one k-point, among the states within 0.1 eV of the edge.", "Spin–orbit coupling on its heavy atoms can change the masses markedly.", "Real 4f levels, which are left out, can lie within the gap, and then take the place of a band edge.", "Coordinates of k are in the reciprocal axes of the conventional cell.", "The remaining notes are on the crystal's structure and ground state.", "Pm is calculated as trivalent, with its 4f electrons held in the core, so their moment and levels are left out. Its PAW file is pslibrary's, regenerated with an added f projector that was set by agreement with VASP.", "The gap in r²SCAN+rVV10 is usually too narrow, but the 4f levels that are left out, above all Pr's and Tb's, can really lie inside a wide gap, and make the real one narrower still.", "With spin–orbit coupling a gap in r²SCAN+rVV10 is usually too narrow, so it needn't be nearer the real one than the gap without.", "The ground state's values with spin–orbit coupling are our DFT code's without it, plus the changes that VASP finds in r²SCAN, since our DFT code can't add it with our PAW files that hold 4f electrons in the core."], "caution": "The crystal's structure or ground state is in some doubt; see the notes after the results.", "values": {"electron_mass_mₑ": 0.55, "electron_masses_by_direction_mₑ": {"along b": 0.49, "at 8° from the normal to the bc plane": 0.52, "at 8° from c": 0.7}, "electron_density_of_states_mass_mₑ": 1.2, "effective_density_of_conduction_states_at_300_K_per_cm3": 3.3e+19, "conduction_bottom_at": "zone-boundary point k = (0, 1, 0)", "distance_to_the_next_conduction_band_eV": 0.4, "hole_mass_mₑ": 0.95, "hole_masses_by_direction_mₑ": {"along a": 0.69, "along b": 0.71, "normal to the ab plane": 3.2}, "hole_density_of_states_mass_mₑ": 1.7, "effective_density_of_valence_states_at_300_K_per_cm3": 5.4e+19, "valence_top_at": "Γ", "distance_to_the_next_valence_band_eV": 0.0}, "structure": {"cell": {"a": 7.618, "b": 13.195, "c": 8.308, "beta": 107.82}, "sites": [["Rb", "2a", 0, 0, 0], ["Rb", "4g", 0, 0.3355, 0], ["Pm", "4h", 0, 0.1669, 0.5], ["Ac", "2d", 0, 0.5, 0.5], ["Se", "4i", 0.2218, 0, 0.7045], ["Se", "8j", 0.2417, 0.3268, 0.7052]], "relaxed_in": "r²SCAN+rVV10", "starting_structure": "a calculated one from the Alexandria database"}, "ground_state": {"method": "r²SCAN+rVV10", "program": "our DFT code", "energy_above_hull_meV_per_atom": 6, "magnetic_order_without_4f_moments": "none"}, "notes_on_the_results": {"notes": ["Two bands meet at the valence top, to within 5 meV.", "The remaining notes are on the crystal's structure and ground state.", "The ground state's band edges weren't searched for again with spin–orbit coupling, so its gap with that may be too wide."]}, "run_times": {"this_property": ["Our DFT code, r²SCAN+rVV10 single point with band energies, 6 runs (12 atoms, 3×3×3 k-mesh): from 33 s (bands at 55 k-points) to 1.8 min (bands at 320 k-points) on 16 vCPUs, summing to 5.9 min.", "BoltzTraP2, band interpolation and Boltzmann transport (12 atoms, 8 bands, 727 irreducible k-points): 47 s on 4 vCPUs (AMD EPYC).", "Together these used 97 vCPU-minutes."]}}